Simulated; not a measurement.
{"material": "amorphous SiO₂/largely crystalline HfO₂ with an oxide layer of 50% Al and 50% Lu", "family": "dipole layers between amorphous silica and largely crystalline hafnia", "design": {"dopant": "Al", "codopant": "Lu", "share": 50}, "added_cations_1e14_per_cm2": {"Al": 3.63, "Lu": 3.63}, "method": "Learned potentials made this structure. NEP89 quenched the two films, and PET-MAD relaxed them, and then, with every mass set to 25 u, melted the middle of the stack at 5000 K, held it at 3200 K for 4.5 ps, cooled it to 1400 K in 9 ps and then to 100 K, and relaxed it. r²SCAN at 500 eV (PAW, Γ point, dipole correction) then relaxed it for up to 12 steps, towards 0.12 eV/Å. Atoms tagged 0 stayed where the potentials put them, and those tagged 2 moved as one body. The undoped stacks' and crystalline oxides' values were calculated beforehand in the DFT code, with the same PAW files. A threshold shift is the vacuum step of a blank, which is the same stack with a layer of HfO₂, less this stack's.", "check_against_measurements": "This method missed its check: for six elements, differences between mean shifts were 0.32 V off, where 0.25 was allowed and predicting no change gives 0.44. That supports a large change's direction, and not its size. The other quantities are unchecked. Measured with Al alone, in other stacks: +40 mV for each 10¹⁴/cm² (Suarez-Segovia et al., IEEE Electron Device Letters), and +0.12 V for 0.56 nm of its oxide (Zheng et al., IEEE Transactions on Electron Devices, 2022). No measured shift was compared for Lu.", "limits": "There is no silicon channel, gate metal or fixed charge, and the layer was put at the interface by hand. The potentials have no explicit long-range electrostatics. PET-MAD's energies favour large dipoles more than r²SCAN's do, so it probably exaggerates differences between layers. The slab's free faces can set its gap. The melt's height is fixed by an assumed volume for each oxide, which the added thickness mostly repeats.", "note": "This is one small glass. Its step scatters from glass to glass by 0.6 to 1.2 V, depending on the layer, so only the mean of many is a prediction. A state's shares are as the DFT code divides it among the atoms, and another division would give other shares.", "zero_of_the_shifts": "The blank only adds HfO₂ to HfO₂, which should shift nothing, yet its vacuum step lies 0.26 ± 0.05 V from that of the stack with no layer, for an unknown cause. So the zero of these shifts is unsure by about that much, and those from the blank were mostly more negative than the measured ones. This layer's mean shift is negative from the blank and positive from the stack with no layer, so the calculation doesn't show which way it moves a threshold.", "threshold_shift_of_all_cells_V": {"mean": -0.135, "standard_error": 0.084, "cells": 128, "mean_from_the_stack_with_no_layer": 0.13}, "r2SCAN": {"vacuum_step_hafnia_less_silica_eV": -2.268, "slab_gap_eV": 4.023, "highest_filled_state_shares": {"Si": 0.03, "O": 0.93, "Hf": 0.01, "Al": 0.0, "Lu": 0.03}, "lowest_empty_state_shares": {"Si": 0.0, "O": 0.39, "Hf": 0.6, "Al": 0.0, "Lu": 0.0}, "threshold_shift_V": -0.134, "largest_force_left_eV_per_angstrom": 0.097, "dopants": {"Al": {"effective_coordination_number": 3.94, "oxygen_bond_angstrom": 1.769, "share_of_its_oxygens_on_Si": 0.43, "share_of_its_oxygens_on_Hf": 0.57}, "Lu": {"effective_coordination_number": 4.86, "oxygen_bond_angstrom": 2.187, "share_of_its_oxygens_on_Si": 0.42, "share_of_its_oxygens_on_Hf": 0.74}}, "Si_O_Si_bridges": 39, "oxygens_on_one_Si": 18, "O_O_bonds": 0}, "structure_from_the_learned_potentials": {"cell_angstrom": [10.5, 10.5, 29.0], "elements": "Si O O O O O Si Si Si O O Si O O O O Si O Si O O Si Si O O O Si O O Si O O Si Si O Si O Si O O Si Si Si O O O O O Si O O O O O O O O O Si O O O Si O Si O Si O O O Si O Hf Hf Hf O O O O O O O O O O O O Hf Hf Hf O O Hf Hf Hf O Hf Hf O Hf Hf O O O O O Hf O O O Hf Hf O Hf O O O Hf O Hf O O O O O O O O Hf O O O O O O Hf Hf Hf O Hf O O O O O O Al O Al O O Al O Al Lu O Lu O Lu O O Lu O O", "tags": "11100010111010010101100000010100011110001100100101010010101101101001010122221122211221111112112221212121112211112111221221111222221221212221112211111111111111111111", "positions_angstrom": [[9.148, 6.062, 11.34], [8.852, 7.619, 11.039], [4.843, 10.154, 10.287], [1.648, 9.165, 5.75], [3.771, 7.743, 5.372], [7.476, 1.032, 6.013], [7.724, 9.383, 13.723], [8.667, 5.42, 8.426], [4.232, 7.385, 13.384], [2.103, 1.943, 11.23], [6.212, 4.174, 10.899], [5.131, 8.196, 6.159], [8.4, 0.387, 13.548], [7.151, 5.95, 8.306], [3.136, 3.356, 7.315], [6.351, 7.021, 10.812], [9.757, 3.975, 6.404], [8.743, 8.151, 13.984], [4.71, 3.02, 7.287], [4.652, 2.27, 11.45], [1.859, 4.097, 9.676], [0.182, 9.459, 6.366], [2.316, 7.725, 6.068], [6.136, 0.165, 8.035], [9.752, 8.157, 6.028], [8.655, 4.036, 7.592], [6.038, 0.501, 6.475], [2.421, 9.861, 11.42], [9.465, 2.635, 5.598], [1.346, 3.392, 11.107], [4.958, 1.707, 6.349], [1.26, 6.576, 5.649], [10.224, 6.617, 6.213], [3.811, 9.111, 10.99], [3.384, 0.902, 13.316], [5.715, 2.772, 10.338], [9.393, 2.871, 13.709], [5.891, 5.716, 7.317], [1.317, 1.88, 8.617], [0.708, 3.971, 7.121], [6.269, 0.042, 9.608], [4.582, 2.046, 13.022], [0.189, 0.71, 8.775], [9.818, 6.382, 7.785], [7.078, 9.113, 12.286], [0.458, 9.828, 7.942], [9.933, 0.17, 5.65], [6.827, 1.483, 10.304], [9.016, 1.282, 6.366], [0.684, 0.796, 13.13], [6.062, 6.858, 6.143], [10.286, 0.378, 10.282], [9.345, 1.273, 7.987], [4.539, 5.926, 8.209], [3.552, 7.836, 10.009], [2.402, 7.455, 7.678], [0.067, 6.028, 12.017], [9.585, 5.311, 5.475], [2.075, 0.718, 12.246], [10.268, 3.126, 11.104], [4.741, 8.423, 7.73], [3.92, 8.155, 14.842], [9.734, 7.344, 14.931], [5.104, 2.772, 8.831], [7.366, 8.241, 10.961], [5.697, 9.625, 5.652], [1.774, 3.389, 8.186], [8.99, 5.232, 9.981], [5.662, 4.224, 6.717], [1.81, 4.13, 12.504], [3.788, 7.325, 8.485], [7.349, 9.369, 9.805], [4.431, 4.458, 23.188], [7.931, 9.71, 23.206], [6.181, 1.793, 22.092], [7.931, 0.678, 21.814], [2.705, 7.194, 19.988], [2.846, 9.725, 19.451], [6.182, 8.416, 23.576], [4.432, 3.205, 21.604], [7.935, 8.46, 21.621], [8.159, 10.103, 18.167], [2.275, 5.493, 15.559], [6.179, 5.605, 23.621], [6.178, 0.359, 23.628], [4.29, 3.351, 13.906], [6.266, 1.959, 19.921], [1.304, 5.785, 13.48], [4.441, 8.319, 19.532], [2.841, 5.798, 17.689], [4.552, 6.696, 18.083], [4.431, 0.677, 21.806], [8.669, 8.142, 18.1], [0.789, 3.359, 19.549], [4.43, 9.712, 23.203], [0.93, 0.679, 21.807], [0.931, 4.459, 23.194], [9.654, 1.04, 17.888], [4.433, 8.457, 21.62], [7.964, 3.41, 19.51], [7.929, 4.458, 23.192], [0.942, 2.126, 17.916], [2.681, 0.362, 23.624], [6.669, 9.372, 14.911], [6.143, 1.11, 16.228], [7.95, 2.238, 17.877], [2.682, 7.048, 22.101], [9.677, 3.166, 23.567], [9.65, 1.904, 19.895], [2.284, 4.647, 19.166], [2.519, 0.753, 18.201], [1.179, 8.443, 19.447], [9.684, 8.418, 23.577], [6.295, 0.784, 18.196], [2.548, 2.05, 19.954], [0.522, 10.003, 18.247], [7.932, 5.933, 21.808], [9.68, 1.796, 22.096], [7.437, 6.767, 17.672], [9.682, 7.049, 22.102], [2.683, 5.606, 23.621], [6.278, 4.498, 19.113], [2.93, 10.401, 16.357], [9.842, 7.61, 19.622], [5.459, 9.522, 18.39], [2.682, 3.166, 23.559], [0.926, 3.206, 21.61], [9.682, 0.361, 23.628], [2.681, 1.795, 22.09], [7.93, 3.206, 21.606], [4.354, 1.545, 18.129], [9.681, 5.606, 23.622], [0.932, 5.931, 21.808], [1.771, 7.533, 17.616], [0.931, 8.456, 21.62], [7.538, 1.79, 14.935], [0.931, 9.713, 23.202], [6.182, 7.048, 22.1], [6.18, 3.164, 23.561], [3.069, 3.676, 15.39], [7.29, 3.708, 14.836], [6.095, 7.229, 20.028], [4.432, 5.931, 21.803], [2.681, 8.418, 23.574], [3.833, 4.044, 17.176], [9.636, 4.447, 19.26], [6.176, 6.161, 18.634], [4.472, 8.677, 12.409], [0.118, 1.842, 14.516], [5.378, 6.265, 13.252], [9.697, 7.906, 16.445], [6.279, 5.638, 11.87], [8.044, 5.39, 12.453], [8.584, 4.468, 13.953], [4.362, 3.268, 19.367], [2.843, 6.74, 12.902], [4.817, 10.258, 14.997], [9.669, 5.708, 14.681], [2.055, 8.554, 15.82], [0.749, 7.67, 14.422], [9.516, 1.261, 15.847], [9.266, 1.442, 11.674], [1.512, 2.594, 15.209], [5.872, 1.304, 13.668]]}, "structure_after_r2SCAN": {"cell_angstrom": [10.5, 10.5, 29.0], "elements": "Si O O O O O Si Si Si O O Si O O O O Si O Si O O Si Si O O O Si O O Si O O Si Si O Si O Si O O Si Si Si O O O O O Si O O O O O O O O O Si O O O Si O Si O Si O O O Si O Hf Hf Hf O O O O O O O O O O O O Hf Hf Hf O O Hf Hf Hf O Hf Hf O Hf Hf O O O O O Hf O O O Hf Hf O Hf O O O Hf O Hf O O O O O O O O Hf O O O O O O Hf Hf Hf O Hf O O O O O O Al O Al O O Al O Al Lu O Lu O Lu O O Lu O O", "tags": "11100010111010010101100000010100011110001100100101010010101101101001010122221122211221111112112221212121112211112111221221111222221221212221112211111111111111111111", "positions_angstrom": [[9.327, 5.989, 11.266], [9.026, 7.535, 10.911], [4.997, 10.059, 10.319], [1.648, 9.165, 5.75], [3.771, 7.743, 5.372], [7.476, 1.032, 6.013], [7.882, 9.274, 13.576], [8.667, 5.42, 8.426], [4.454, 7.226, 13.326], [2.219, 1.844, 11.172], [6.421, 4.059, 10.868], [5.131, 8.196, 6.159], [8.561, 0.277, 13.557], [7.151, 5.95, 8.306], [3.136, 3.356, 7.315], [6.522, 6.95, 10.796], [9.757, 3.975, 6.404], [8.899, 8.022, 13.774], [4.71, 3.02, 7.287], [4.771, 2.206, 11.375], [1.92, 4.063, 9.688], [0.182, 9.459, 6.366], [2.316, 7.725, 6.068], [6.136, 0.165, 8.035], [9.752, 8.157, 6.028], [8.655, 4.036, 7.592], [6.038, 0.501, 6.475], [2.572, 9.761, 11.444], [9.465, 2.635, 5.598], [1.454, 3.291, 11.093], [4.958, 1.707, 6.349], [1.26, 6.576, 5.649], [10.224, 6.617, 6.213], [3.961, 9.026, 11.01], [3.573, 0.845, 13.251], [5.836, 2.703, 10.272], [9.545, 2.75, 13.673], [5.891, 5.716, 7.317], [1.317, 1.88, 8.617], [0.708, 3.971, 7.121], [6.383, -0.052, 9.571], [4.792, 1.968, 12.943], [0.189, 0.71, 8.775], [9.818, 6.382, 7.785], [7.331, 9.167, 12.073], [0.458, 9.828, 7.942], [9.933, 0.17, 5.65], [6.937, 1.402, 10.239], [9.016, 1.282, 6.366], [0.86, 0.672, 13.102], [6.062, 6.858, 6.143], [10.313, 0.341, 10.277], [9.345, 1.273, 7.987], [4.539, 5.926, 8.209], [3.635, 7.773, 10.034], [2.402, 7.455, 7.678], [0.291, 5.959, 11.846], [9.585, 5.311, 5.475], [2.229, 0.643, 12.216], [10.374, 3.052, 11.118], [4.741, 8.423, 7.73], [4.132, 7.93, 14.792], [9.885, 7.247, 14.75], [5.104, 2.772, 8.831], [7.548, 8.17, 10.818], [5.697, 9.625, 5.652], [1.774, 3.389, 8.186], [9.051, 5.132, 9.946], [5.662, 4.224, 6.717], [1.946, 3.984, 12.517], [3.788, 7.325, 8.485], [7.45, 9.239, 9.609], [4.574, 4.128, 22.966], [8.074, 9.381, 22.984], [6.324, 1.464, 21.87], [8.074, 0.349, 21.592], [2.847, 6.864, 19.741], [3.008, 9.41, 19.23], [6.326, 8.086, 23.354], [4.575, 2.875, 21.382], [8.078, 8.13, 21.399], [8.297, 9.831, 18.008], [2.391, 5.387, 15.434], [6.322, 5.276, 23.399], [6.321, 0.03, 23.406], [4.518, 3.276, 13.818], [6.433, 1.662, 19.716], [1.479, 5.714, 13.347], [4.598, 8.02, 19.319], [2.947, 5.569, 17.607], [4.695, 6.437, 17.863], [4.574, 0.348, 21.584], [8.764, 7.863, 17.928], [0.932, 3.064, 19.347], [4.574, 9.383, 22.981], [1.074, 0.349, 21.585], [1.074, 4.13, 22.972], [9.802, 0.747, 17.73], [4.576, 8.128, 21.398], [8.089, 3.123, 19.288], [8.072, 4.128, 22.97], [1.086, 1.841, 17.741], [2.824, 0.032, 23.402], [6.769, 9.119, 14.69], [6.276, 0.846, 16.06], [8.079, 1.969, 17.633], [2.826, 6.718, 21.879], [9.82, 2.836, 23.345], [9.772, 1.604, 19.69], [2.45, 4.324, 19.042], [2.662, 0.472, 18.011], [1.311, 8.166, 19.244], [9.827, 8.089, 23.355], [6.44, 0.493, 18.005], [2.684, 1.728, 19.758], [0.686, 9.737, 18.073], [8.075, 5.604, 21.586], [9.823, 1.467, 21.874], [7.59, 6.462, 17.432], [9.826, 6.72, 21.88], [2.826, 5.277, 23.399], [6.405, 4.21, 18.889], [3.088, 10.155, 16.179], [9.976, 7.322, 19.409], [5.64, 9.219, 18.216], [2.825, 2.837, 23.337], [1.069, 2.876, 21.388], [9.825, 0.032, 23.406], [2.824, 1.466, 21.868], [8.073, 2.877, 21.384], [4.498, 1.265, 17.948], [9.824, 5.277, 23.4], [1.076, 5.601, 21.586], [1.847, 7.265, 17.446], [1.074, 8.127, 21.398], [7.711, 1.692, 14.923], [1.074, 9.383, 22.98], [6.325, 6.719, 21.878], [6.323, 2.834, 23.339], [3.195, 3.575, 15.209], [7.479, 3.617, 14.808], [6.251, 6.904, 19.804], [4.575, 5.602, 21.581], [2.824, 8.089, 23.352], [3.94, 3.84, 17.011], [9.773, 4.141, 19.068], [6.318, 5.868, 18.382], [4.665, 8.59, 12.424], [0.282, 1.707, 14.442], [5.605, 6.124, 13.198], [9.808, 7.777, 16.27], [6.502, 5.536, 11.807], [8.258, 5.312, 12.405], [8.764, 4.359, 13.896], [4.49, 2.99, 19.145], [3.074, 6.596, 12.796], [4.952, 10.076, 14.786], [9.886, 5.605, 14.544], [2.242, 8.301, 15.681], [0.893, 7.608, 14.241], [9.706, 1.078, 15.742], [9.285, 1.396, 11.65], [1.679, 2.441, 15.136], [6.096, 1.23, 13.543]]}, "run_times": ["melt and quench of 2 cells with the learned potential PET-MAD, 64 runs (164 atoms): 1,995 to 9,779 s each on 4 vCPUs (AMD EPYC, Intel Xeon).", "r²SCAN relaxation, 128 runs (164 atoms): 112 to 1,323 s each on 16 vCPUs (AMD EPYC, Intel Xeon).", "HSE06 single point, 4 runs (164 atoms): 465 to 847 s each on 16 vCPUs (AMD EPYC, Intel Xeon)."]}